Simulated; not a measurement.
{"formula": "Co2PaOsO8", "space_group": "Cmmm", "property": "altermagnetism and spin splitting", "method": {"name": "r²SCAN+U (U = 2.3 eV on Co)", "program": "dft", "known_error": "Its classing of a given order agreed with a second analysis for all 137 antiferromagnets in our tests, so it is as sure as the calculated order and structure."}, "notes": ["The values leave out spin–orbit coupling.", "The remaining notes are on the crystal's structure and ground state.", "Few compounds of Pa have been made, so a missing competing phase is likelier than usual.", "The magnetic orders were compared without spin–orbit coupling, which is strong on Os, and can change which is lowest.", "r²SCAN+U can choose the wrong magnetic order, or give one to a crystal that really has none."], "caution": "The crystal's structure or ground state is in some doubt; see the notes after the results.", "values": {"is_altermagnet": false, "largest_spin_moment_within_a_sphere_μB": 2.52}, "structure": {"cell": {"a": 6.512, "b": 6.571, "c": 6.581}, "sites": [["Co", "4k", 0, 0, 0.2625], ["Pa", "2b", 0.5, 0, 0], ["Os", "2c", 0.5, 0, 0.5], ["O", "4g", 0.1913, 0, 0], ["O", "4h", 0.2209, 0, 0.5], ["O", "8n", 0, 0.3034, 0.2822]], "relaxed_in": "r²SCAN+U (U = 2.3 eV on Co)", "starting_structure": "a calculated one from the Alexandria database"}, "ground_state": {"method": "r²SCAN+U", "program": "dft", "energy_above_hull_meV_per_atom": 60, "magnetic_order": "antiferromagnetic"}, "notes_on_the_results": {"notes": ["In the calculated order, spins are parallel out to 3.13 Å, and opposed in all of the Co–Co pairs at 3.45 Å and in all at 4.63 Å. The real crystal's pattern can be another.", "It isn't an altermagnet, since a translation takes one spin's atoms to the other's, which makes the two spins' bands the same at every k-point. None of the orders that were searched is one.", "The remaining notes are on the crystal's structure and ground state.", "The crystal has moments on Os, which has no U, and in our tests on such compounds so narrow a gap in r²SCAN+U was typically a seventh of HSE06's."]}}